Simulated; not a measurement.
{"material": "amorphous Zr₆₈P₁₈Cu₁₄", "nominal_atomic_percent": {"Cu": 14.0, "P": 18.0, "Zr": 68.0}, "how_its_cells_were_made": "The learned potential PET-MAD-S 1.6 cooled 6 melts of about 100 atoms (starting temperature 2300 to 2600 K) at 25 to 29 K/ps, with its pressure corrected to DFT's, to 45% of their starting temperature, and then to 300 K in a few ps. VASP, in r²SCAN at one k-point, without spin, then relaxed each glass's atoms and volume at 0 K. So fast a quench leaves more disorder than a real glass has, and the composition may really crystallise or unmix.", "cell": "Number 4 of 6. One cell's values scatter about the glass's.", "atoms_in_the_cell": {"Cu": 14, "P": 18, "Zr": 68}, "structure": {"method": "A learned potential's quench, relaxed in r²SCAN by VASP.", "cubic_cell_side_angstrom": 12.51, "positions_angstrom": {"Cu": [[1.8, 9.69, 7.37], [5.04, 0.87, 2.51], [9.48, 6.52, 2.81], [11.52, 10.09, 4.18], [3.42, 11.13, 6.38], [9.47, 6.76, 0.34], [9.04, 10.43, 7.51], [9.74, 3.95, 2.85], [4.82, 11.86, 4.44], [11.83, 1.35, 1.28], [5.19, 5.26, 2.94], [12.29, 0.21, 3.62], [10.23, 1.69, 3.48], [8.46, 0.41, 7.01]], "P": [[3.21, 7.72, 10.82], [2.49, 11.15, 12.19], [10.9, 11.04, 0.08], [6.12, 4.9, 11.86], [2.74, 1.46, 10.84], [0.43, 11.37, 8.77], [0.93, 5.53, 3.75], [7.85, 6.73, 8.78], [11.06, 5.81, 11.49], [7.59, 12.51, 0.11], [6.61, 1.78, 6.85], [1.63, 4.49, 9.39], [11.39, 2.16, 10.0], [1.64, 2.33, 5.93], [4.5, 6.46, 7.84], [11.66, 6.79, 7.18], [4.86, 8.71, 1.7], [5.42, 11.21, 9.65]], "Zr": [[0.46, 11.09, 1.63], [8.52, 5.27, 10.69], [9.81, 7.96, 5.33], [3.44, 4.05, 7.52], [10.38, 7.61, 9.47], [11.53, 8.44, 12.37], [7.74, 1.96, 1.99], [3.02, 7.17, 3.14], [3.67, 11.04, 2.03], [7.32, 9.29, 9.35], [1.27, 1.97, 8.62], [2.21, 1.34, 1.0], [7.63, 4.88, 1.51], [6.74, 7.85, 6.75], [6.66, 10.71, 1.91], [7.81, 12.26, 9.83], [4.93, 3.17, 1.2], [9.55, 12.05, 2.14], [9.53, 9.07, 2.26], [3.97, 1.2, 6.44], [11.7, 9.6, 7.18], [12.45, 7.97, 2.83], [0.74, 12.35, 6.31], [4.77, 9.65, 11.63], [11.39, 2.37, 6.45], [7.03, 7.76, 0.33], [10.68, 10.42, 10.02], [1.75, 10.22, 4.35], [2.15, 8.61, 0.74], [3.03, 3.93, 4.28], [4.75, 9.34, 4.76], [3.75, 3.86, 10.9], [11.76, 5.46, 1.54], [4.21, 9.06, 8.4], [7.73, 5.5, 4.82], [7.9, 10.14, 4.97], [1.14, 6.2, 11.45], [4.97, 0.29, 12.06], [4.36, 6.43, 0.43], [6.77, 7.67, 3.3], [0.7, 3.17, 11.68], [1.26, 7.58, 5.62], [1.3, 9.44, 10.35], [2.23, 4.61, 1.46], [1.72, 6.93, 8.49], [7.13, 2.52, 11.44], [8.81, 2.55, 8.89], [0.79, 4.69, 6.56], [6.12, 11.48, 7.15], [9.86, 0.69, 11.58], [2.98, 11.83, 9.22], [0.13, 2.92, 3.54], [8.64, 2.85, 5.37], [11.57, 4.65, 9.2], [6.39, 4.38, 7.65], [5.76, 3.01, 4.45], [0.33, 0.05, 11.17], [8.53, 10.04, 12.02], [10.19, 3.41, 0.05], [7.22, 0.34, 4.41], [5.11, 1.54, 9.14], [9.37, 5.26, 7.3], [4.57, 6.24, 5.36], [11.02, 5.36, 4.78], [10.77, 0.19, 8.34], [10.28, 12.05, 5.28], [2.61, 0.81, 3.83], [5.58, 6.74, 10.07]]}}, "density": {"method": "The volume that VASP's r²SCAN gave after the learned potential's quench.", "known_error": "Against 31 measured amorphous metals it was 3% high on average, and its root-mean-square error in a change was 9%.", "g_per_cm3": 6.49}, "resistivity": {"method": "Calculated by the Kubo–Greenwood formula, in r²SCAN without spin, by our plane-wave PAW DFT code, at 500 eV on a shifted 3×3×3 mesh. The formula's delta function is broadened to a half-width of 0.1 eV at 1/e of its height. The conductivity is averaged over the axes. The structure is VASP's relaxed one, with no thermal motion, so the temperature enters only by the Fermi function. Spin–orbit coupling, localisation beyond the cell, and a real sample's impurities, voids and surfaces are left out.", "known_error": "It narrowly missed our bar on 93 measured amorphous metals with under 40% of Mn, Fe and Co. It was about 10% low on average, and the root-mean-square error of the logarithm was 26% (32% among films), against 53% for one constant. By a split made afterwards, the 71 that are based on transition metals give 21% against 28%, with 83% of clearly different pairs in the right order, where our bar is 85%. All ten that measure over 300 µΩ cm came out at 0.4 to 0.7 of that. Only one of the 93 held nitrogen, and none was a boride or phosphide of an early transition metal.", "at_300_k_microohm_cm": 179.0, "at_other_broadenings_microohm_cm": {"0.05 eV": 199.0, "0.2 eV": 172.0, "0.4 eV": 170.0}, "notes_on_the_results": {"cautions": ["Among the checked alloys that were calculated at 100 to 200 µΩ cm, one constant did as well as this method (22%), so a small difference from another such alloy may not be real."]}}, "density_of_states": {"method": "Our sums over the same levels, in r²SCAN without spin, by our plane-wave PAW DFT code, each broadened by exp(−x²/s²) with s = 0.15 eV, and counting both spins.", "known_error": "It wasn't checked against measurements. A measured Sommerfeld coefficient is larger than the bare one, by the electrons' coupling to vibrations and spins.", "at_the_fermi_level_per_ev_and_atom": 0.84}, "run_times": ["r²SCAN ground state and Kubo–Greenwood sums in our DFT code (100 atoms): 295 s on 16 vCPUs (AMD EPYC)."]}